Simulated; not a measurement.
{"formula": "ZnAu2SnTe4", "space_group": "I-42m", "property": "band gap", "method": {"name": "HSE06, without phonons or spin–orbit coupling, but for the values that name the coupling", "program": "dft", "known_error": "In our tests HSE06 closed several narrow gaps, of up to 0.3 eV, and an optical one of 0.75 eV. A zero can also be false where the real crystal has a lower symmetry."}, "notes": ["The calculation keeps the crystal's symmetry, so it could miss a gap that needs orbitals or charges to order, or atoms to pair."], "values": {"band_gap_eV": 0.0, "band_gap_with_spin_orbit_eV": 0.0}, "structure": {"cell": {"a": 6.265, "c": 12.65}, "sites": [["Au", "4d", 0, 0.5, 0.25], ["Zn", "2a", 0, 0, 0], ["Sn", "2b", 0, 0, 0.5], ["Te", "8i", 0.2386, 0.2386, 0.1275]], "relaxed_in": "r²SCAN+rVV10", "starting_structure": "a guess, made by putting other elements into a known structure and scaling its cell"}, "ground_state": {"method": "r²SCAN+rVV10", "program": "dft", "energy_above_hull_meV_per_atom": 98, "band_gap_eV": 0.0, "band_gap_with_spin_orbit_eV": 0.0, "magnetic_order": "none"}, "notes_on_the_results": {"notes": ["The bands touch, cross or nearly do, so any gap is under 0.05 eV.", "The band edges aren't followed once the gap has closed, so how far the bands overlap or have crossed is unknown.", "When HSE06 is made self-consistent with spin–orbit coupling, any gap is still under 0.05 eV."]}, "run_times": {"this_property": ["HSE06 single point with band energies (8 atoms, 75 k-points, bands at 2 k-points): 83 s on 16 vCPUs (AMD EPYC).", "HSE06+SOC single point with band energies (8 atoms, 75 k-points, bands at 1 k-point): 4.1 min on 32 vCPUs (AMD EPYC).", "Together these used 2.6 vCPU-hours."]}}